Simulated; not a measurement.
{"formula": "Ta6C3N", "space_group": "R3", "property": "Bader charges", "method": {"name": "r²SCAN, with Bader's analysis of the density", "program": "our DFT code", "known_error": "In our tests on over 100 crystals, our DFT code's and VASP's mean charges of an element differed by 0.01 e in the median, and by about 0.3 e at most, in perchlorates, where our DFT code's match a calculation with all the electrons."}, "notes": ["A Bader charge is not an oxidation state: in a salt it's usually smaller, and in an alloy it also counts how the atoms share the space.", "Our own script averages the atoms' charges, and gives any maximum of the density on a bond between two like atoms of a non-metal or metalloid to those atoms.", "Electrons between the atoms, as in an electride, count as an atom's unless the density has a maximum there.", "The values leave out spin–orbit coupling."], "values": {"mean_charges_e": {"Ta": 1.33, "C": -2.04, "N": -1.84}, "mean_basin_volumes_Å3": {"Ta": 13.9, "C": 11.0, "N": 10.0}}, "structure": {"cell": {"a": 5.401, "c": 15.026}, "sites": [["Ta", "9b", 0, 0.3268, 0], ["Ta", "9b", 0.0081, 0.6688, 0.1668], ["C", "3a", 0, 0, 0.0898], ["C", "3a", 0, 0, 0.4104], ["C", "3a", 0, 0, 0.9098], ["N", "3a", 0, 0, 0.5913]], "relaxed_in": "r²SCAN", "starting_structure": "a calculated one from the Alexandria database"}, "ground_state": {"method": "r²SCAN", "program": "our DFT code", "energy_above_hull_meV_per_atom": 74, "magnetic_order": "none"}, "run_times": {"this_property": ["Our DFT code, r²SCAN single point with Bader charges (10 atoms, 9×9×9 k-mesh): 15 s on 16 vCPUs (AMD EPYC)."]}}